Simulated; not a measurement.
{"formula": "TiGeMoO6", "space_group": "P-31c", "property": "altermagnetism and spin splitting", "method": {"name": "r²SCAN+U (U = 1.4 eV on Ti and 2.7 eV on Mo)", "program": "dft", "known_error": "Its classing of a given order agreed with a second analysis for all 137 antiferromagnets in our tests, so it is as sure as the calculated order and structure."}, "notes": ["These values belong to the calculated collinear order, which may well not be the real one, and another order would have others.", "The remaining notes are on the crystal's structure and ground state.", "The gap in r²SCAN+U may be too narrow, but a U on Mo or W can also open a gap in a crystal that is really a metal.", "r²SCAN+U can choose the wrong magnetic order, or give one to a crystal that really has none."], "values": {"is_altermagnet": false, "largest_spin_moment_within_a_sphere_μB": 1.19, "best_other_order_less_best_altermagnet_meV_per_magnetic_atom": -4.8}, "structure": {"cell": {"a": 4.93, "c": 8.86}, "sites": [["Ti", "2c", "1/3", "2/3", 0.25], ["Ge", "2d", "2/3", "1/3", 0.25], ["Mo", "2b", 0, 0, 0], ["O", "12i", 0.01, 0.3471, 0.6334]], "relaxed_in": "r²SCAN+U (U = 1.4 eV on Ti and 2.7 eV on Mo)", "starting_structure": "a calculated one from the Alexandria database"}, "ground_state": {"method": "r²SCAN+U", "program": "dft", "energy_above_hull_meV_per_atom": 80, "magnetic_order": "antiferromagnetic"}, "notes_on_the_results": {"notes": ["In the calculated order, spins are opposed in all of the Mo–Mo pairs at 4.43 Å and in 2/3 at 4.93 Å. The real crystal's pattern can be another.", "It isn't an altermagnet, since a translation takes one spin's atoms to the other's, which makes the two spins' bands the same at every k-point. Of the orders that were searched, the best altermagnet lies 4.8 meV per Mo higher. That compares the best order of each sort on the structure and k-points of the search's rougher runs, and so leaves out what each gains by relaxing."]}}